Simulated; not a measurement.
{"formula": "La2Pd4AlSn3", "space_group": "P-4m2", "property": "electric field gradients and quadrupole couplings", "method": {"name": "r²SCAN", "program": "our DFT code", "known_error": "In our tests on 74 crystals, 83 quadrupole couplings of various elements lay typically 10% from the measured ones, and within 25% four times in five, though small ones can be far off."}, "notes": ["The gradients are for atoms at rest. Vzz is the tensor's principal value of largest size. A coupling is the size of eQVzz/h, for the isotope's tabulated quadrupole moment Q (Stone, IAEA, INDC(NDS)-0833, 2021). A site's number counts its element's sites in the structure's order.", "Spin–orbit coupling is left out, which can move the gradients at and beside Sn. In our tests it moved some heavy elements' by next to nothing, and Bi's in Bi₂Se₃ by over half."], "caution": "Some of these results are doubtful; see the notes after them.", "structure": {"cell": {"a": 4.542, "c": 10.669}, "sites": [["La", "2g", 0, 0.5, 0.2497], ["Pd", "1a", 0, 0, 0], ["Pd", "1b", 0.5, 0.5, 0], ["Pd", "2g", 0, 0.5, 0.6227], ["Al", "1c", 0.5, 0.5, 0.5], ["Sn", "1d", 0, 0, 0.5], ["Sn", "2g", 0, 0.5, 0.8688]], "relaxed_in": "r²SCAN", "starting_structure": "a calculated one from the Alexandria database"}, "values": {"sites": {"La": {"Vzz_1e21_V_per_m2": 3.39, "asymmetry": 0.58, "isotope": "139La", "quadrupole_coupling_size_MHz": 16.9, "highest_NQR_line_MHz": 3.5}, "Pd1": {"Vzz_1e21_V_per_m2": null}, "Pd2": {"Vzz_1e21_V_per_m2": null}, "Pd3": {"Vzz_1e21_V_per_m2": -2.61, "asymmetry": 0.56, "isotope": "105Pd", "quadrupole_coupling_size_MHz": 41.7, "highest_NQR_line_MHz": 11.9}, "Al": {"Vzz_1e21_V_per_m2": -1.12, "asymmetry": 0.0, "Vzz_axis": "along c", "isotope": "27Al", "quadrupole_coupling_size_MHz": 3.98, "highest_NQR_line_MHz": 1.19}, "Sn1": {"Vzz_1e21_V_per_m2": -7.4, "asymmetry": 0.0}, "Sn2": {"Vzz_1e21_V_per_m2": 1.62, "asymmetry": 0.04}}}, "ground_state": {"method": "r²SCAN", "program": "our DFT code", "energy_above_hull_meV_per_atom": 35, "magnetic_order": "none"}, "notes_on_the_results": {"notes": ["In 10²¹ V/m², Vzz comes out as +0.82 (asymmetry 0.00) at Pd1 and +0.8 (asymmetry 0.00) at Pd2. That isn't given as a value, since it changes much with the k-points.", "By Löwdin's projections, Al's p orbital along the axis of Vzz holds 0.83 electrons, and the two across it 0.70 each on average. These counts move charge from anions to cations, so they compare only between sites with like neighbours, and to about 0.03 electron. In our tests an imbalance of under 0.2 electron followed the gradient poorly.", "The gradient at Pd3 is what is left of large parts that cancel. In our repeats of gradients over 0.3 × 10²¹ V/m² that passed our other checks, our DFT code's and VASP's sizes differed by over a quarter at 3 of 36 sites of Pd and 12 of 55 of Pt.", "At La, Pd3, Sn1 and Sn2, a coarser mesh of k-points may change the gradient by up to a quarter, or by 0.04 × 10²¹ V/m² where it is small."]}, "run_times": {"this_property": ["Our DFT code, r²SCAN single point with electric field gradients (10 atoms, 1,800 k-points): 31 s on 16 vCPUs (AMD EPYC).", "Our DFT code, r²SCAN single point with electric field gradients (10 atoms, 800 k-points): 63 s on 4 vCPUs (AMD EPYC).", "Our DFT code, r²SCAN single point (10 atoms, 384 k-points): 47 s on 4 vCPUs (AMD EPYC).", "Together these used 16 vCPU-minutes."]}}